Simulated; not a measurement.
{"formula": "Sr2Pd2Sn3", "space_group": "C2/m", "property": "orbital make-up of the electronic states", "method": {"name": "r²SCAN, with Löwdin's projections of the states", "program": "our DFT code", "known_error": "In our tests on 61 crystals, our DFT code and VASP agreed within 0.05 eV on a centre and 1 point on a share nine times in ten, but another choice of orbitals often changes a share by 10 to 60% of itself, and typically moves a centre by 0.1 eV, or by 0.3 for an early metal's d and 0.7 for a metal's p."}, "notes": ["Our DFT code projects the states on free atoms' orbitals, made orthogonal by Löwdin's method, and our own script averages over energy, so counts and shares are approximate.", "A shell's centre is the mean energy of the middle 80% of its filled states, over all its element's atoms, and its marks are the means around their 10% and 90% points. Its count includes its share of the bonds, so a formally empty shell has one too.", "Energies are from the Fermi level, and states are counted down to −12 eV, or −17 for Sn 5s and Sn 5p. A shell may have gaps between its marks, so its centre is a mean and needn't be a level. Weight in a distant band can pull a mark far out, and the centre too.", "Densities of states are of both spins, and are converged to about 5%, except beside narrow peaks and in dips. Those at the Fermi level are averaged over about 0.1 eV, so beside a steep edge they take in its tail.", "The rest of the states lies in shells that aren't named, such as most elements' outer s, or in no orbital, as between the atoms. Most metals' empty p shells aren't projected on, so their neighbours' counts and shares take in part of that weight.", "The empty d shell of Sr is projected on for the shares, and not for the counts.", "The d shell of Sr is wide enough to take in part of the neighbours' states, so its weight at the Fermi level can be too high.", "These states are calculated without spin–orbit coupling, which would split Sn 5p."], "values": {"filled_shells": {"Pd 4d": {"electrons_per_atom": 9.4, "centre_eV": -3.4, "lower_mark_eV": -4.5, "upper_mark_eV": -2.2}, "Sn 5s": {"electrons_per_atom": 1.5, "centre_eV": -7.53, "lower_mark_eV": -9.6, "upper_mark_eV": -2.4}, "Sn 5p": {"electrons_per_atom": 3.0, "centre_eV": -2.84, "lower_mark_eV": -6.1, "upper_mark_eV": -0.6}}, "states_at_the_fermi_level_per_eV_per_atom": 0.48, "mean_states_per_eV_per_atom_in_ranges_from_the_fermi_level": {"−1.5 to 0 eV": 0.45, "−0.3 to 0 eV": 0.36, "0 to 0.3 eV": 0.56, "0 to 1.5 eV": 0.49}, "shares_at_the_fermi_level_percent": {"Sn 5p": 38, "Sr 4d": 31, "Pd 4d": 12, "Sn 5s": 6, "the rest": 13}, "states_at_the_fermi_level_per_eV_per_atom_of_its_element": {"Sr 4d": 0.53, "Pd 4d": 0.2, "Sn 5s": 0.065, "Sn 5p": 0.43}}, "structure": {"cell": {"a": 11.539, "b": 4.46, "c": 7.789, "beta": 117.77}, "sites": [["Sr", "4i", 0.3574, 0, 0.2192], ["Pd", "4i", 0.3691, 0, 0.7793], ["Sn", "2a", 0, 0, 0], ["Sn", "4i", 0.1336, 0, 0.4478]], "relaxed_in": "r²SCAN", "starting_structure": "a calculated one from the Alexandria database"}, "ground_state": {"method": "r²SCAN", "program": "our DFT code", "energy_above_hull_meV_per_atom": 90, "magnetic_order": "none"}, "notes_on_the_results": {"notes": ["Within 1.5 eV of the Fermi level the density of states, per eV and atom and averaged over about 0.1 eV, is highest (0.63) at −1.30 eV. Within 1.5 eV of the Fermi level it is lowest (0.32) at −0.40 eV."]}, "run_times": {"this_property": ["Our DFT code, r²SCAN single point with density of states, 2 runs (7 atoms, 9×9×9 k-mesh, 17×17×17 k-mesh for the density of states): 45 to 47 s each on 16 vCPUs (AMD EPYC).", "Of these, the runs added for the analysis of the shells (methods run: r²SCAN) used 12 vCPU-minutes.", "Of these, the runs added for the analysis of the Fermi level (methods run: r²SCAN) used 13 vCPU-minutes.", "A calculation may also rest on runs that weren't added for it."]}}